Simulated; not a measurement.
{"material": "amorphous As₁₃Sb₁₀Te₅₃Se₂₄", "nominal_atomic_percent": {"As": 13.0, "Sb": 10.0, "Se": 24.0, "Te": 53.0}, "how_its_cells_were_made": "A learned potential (a NEP) cooled 6 melts of about 100 atoms (starting temperature 1200 K) at 0.7 K/ps, under 0.3 GPa, and another, PET-MAD, annealed them. VASP, in r²SCAN+rVV10 without spin, then relaxed each glass's atoms and volume at 0 K. The melts were cooled under a load, which was chosen to bring six trial glasses near their measured densities. So fast a quench leaves more disorder than a real glass has, and the composition may really crystallise or unmix.", "cell": "Number 2 of 6. One cell's values scatter about the glass's.", "atoms_in_the_cell": {"As": 14, "Sb": 10, "Se": 25, "Te": 55}, "structure": {"method": "A learned potential's quench, last relaxed in r²SCAN+rVV10 by our DFT code.", "cubic_cell_side_angstrom": 15.161, "positions_angstrom": {"As": [[9.22, 5.54, 4.53], [7.88, 8.35, 14.34], [6.25, 10.19, 14.98], [9.79, 10.83, 4.02], [3.79, 15.01, 1.33], [8.05, 13.39, 15.06], [11.95, 10.0, 0.75], [10.41, 2.85, 2.58], [2.39, 12.95, 13.67], [5.87, 3.45, 14.62], [10.36, 4.26, 10.67], [8.5, 1.78, 11.76], [7.08, 1.65, 0.65], [14.09, 4.25, 4.5]], "Sb": [[9.67, 4.68, 14.28], [3.98, 8.63, 9.12], [2.86, 14.2, 5.78], [12.31, 1.83, 5.68], [0.52, 0.94, 0.17], [13.23, 13.28, 5.73], [6.69, 14.97, 9.71], [5.52, 11.51, 7.04], [0.83, 12.76, 2.09], [1.35, 11.18, 7.96]], "Se": [[13.6, 10.06, 3.86], [14.39, 9.47, 7.88], [14.61, 0.47, 5.38], [1.62, 0.33, 2.57], [1.26, 13.27, 11.38], [6.16, 1.8, 11.56], [0.42, 4.01, 6.29], [7.35, 11.68, 1.42], [6.14, 14.89, 14.7], [2.9, 0.59, 14.25], [3.39, 12.58, 1.14], [6.07, 10.23, 9.22], [11.6, 3.41, 12.53], [6.42, 7.61, 12.57], [10.04, 6.71, 6.46], [2.2, 10.11, 10.28], [1.26, 12.27, 5.18], [14.91, 13.65, 14.92], [7.35, 4.94, 0.6], [11.0, 5.25, 2.86], [3.1, 9.52, 6.82], [11.05, 14.72, 6.11], [3.79, 13.25, 8.06], [8.47, 5.08, 12.03], [12.39, 1.61, 3.02]], "Te": [[11.69, 0.19, 9.47], [9.64, 9.35, 12.62], [13.52, 9.83, 10.33], [5.82, 2.64, 7.52], [6.74, 15.14, 5.63], [0.44, 0.55, 7.97], [1.59, 0.55, 10.92], [9.15, 14.53, 2.24], [6.1, 7.43, 2.27], [11.5, 14.16, 0.85], [8.3, 1.69, 8.27], [9.31, 1.8, 14.37], [3.26, 6.25, 5.64], [0.62, 6.58, 8.51], [5.55, 3.17, 3.67], [10.12, 8.86, 2.31], [13.65, 4.45, 0.66], [0.25, 8.59, 4.93], [3.08, 3.53, 5.01], [11.48, 6.63, 10.22], [13.92, 5.5, 11.9], [12.2, 8.07, 14.15], [14.11, 13.53, 8.69], [3.11, 4.53, 11.47], [9.69, 10.47, 8.3], [0.49, 7.53, 11.12], [3.38, 7.2, 2.15], [7.96, 9.39, 5.32], [1.31, 10.35, 13.47], [14.44, 1.55, 12.27], [0.71, 9.98, 0.97], [0.56, 4.07, 2.43], [6.84, 11.75, 12.94], [11.59, 10.36, 5.98], [3.09, 6.65, 14.59], [10.66, 11.55, 14.19], [5.86, 5.09, 8.88], [5.71, 9.74, 3.81], [13.33, 6.8, 4.48], [12.88, 12.66, 2.77], [12.64, 14.62, 12.11], [9.21, 2.92, 4.95], [12.87, 2.48, 8.94], [4.05, 8.72, 13.04], [4.03, 3.2, 1.33], [7.93, 13.1, 7.32], [8.81, 14.29, 11.47], [4.4, 12.62, 11.91], [12.42, 6.23, 7.45], [11.49, 11.74, 9.91], [1.0, 4.14, 13.3], [1.69, 4.02, 9.22], [5.08, 13.54, 4.07], [5.84, 6.52, 6.53], [14.33, 7.23, 0.71]]}}, "density": {"method": "The volume that VASP's r²SCAN+rVV10 gave after the learned potential's quench.", "known_error": "It was about 4% under the measured density in 32 chalcogenide glasses and films.", "g_per_cm3": 5.36}, "thermal_conductivity": {"method": "Calculated by the harmonic theory of Allen and Feldman, in r²SCAN+rVV10 without spin, by our plane-wave PAW DFT code. That relaxed the cell's atoms again at its volume, to 0.003 eV/Å, and found its force constants by perturbation theory, at 300 eV and Γ. They were interpolated to 4×4×4 wavevectors. The long-ranged forces of the Born charges are left out in this cell, where the filled and empty levels at that k-point, which may be a defect's, lie within 0.5 eV, and the levels there are smeared by 0.05 eV. A mode's diffusivity sums its couplings to the others by the heat flux, and we gave that sum's delta function a Gaussian's standard deviation of 0.28 meV, which is four spacings of the lower half of the modes. The modes have Bose–Einstein statistics, and the structure is frozen at every temperature. Anharmonicity, the long free paths of sound waves, any electrons' heat and a film's interfaces are left out.", "known_error": "It usually reads low, and it failed its check on changes. For about 35 chalcogenide glasses and films at room temperature, it gave a median of about 0.75 of the measured value, and 0.6 to 1.15 for eight in ten. Most bulk selenides read about 0.7, as did Ge₂Sb₂Te₅, the best-measured film, while one laboratory's films and two Te-rich glasses mostly read high. It followed the changes among bulk Ge–Ga–Se glasses, but among like tellurides it did worse than assuming none. Other temperatures are unchecked, and many such glasses soften or crystallise below 600 K.", "at_300_k_w_per_m_k": 0.124, "along_x_y_and_z_at_300_k_w_per_m_k": [0.12, 0.128, 0.124], "by_temperature_w_per_m_k": {"100 K": 0.117, "150 K": 0.121, "200 K": 0.123, "250 K": 0.124, "300 K": 0.124, "400 K": 0.125, "500 K": 0.125, "600 K": 0.125}}, "run_times": ["r²SCAN+rVV10 relaxation, perturbation theory and Allen–Feldman sums in our DFT code (104 atoms): 3,126 s on 16 vCPUs (AMD EPYC)."]}